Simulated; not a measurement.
{"formula": "LuBi2O4Br", "space_group": "P4/mmm", "property": "dielectric response", "method": {"name": "r²SCAN perturbation theory, at 0 K", "program": "dft", "known_error": "In our tests of r²SCAN on salts of Pb or Bi, without spin–orbit coupling, the static permittivity was typically 17% from the measured one and up to 68% (12 crystals), and no electronic permittivity under 10 was compared with a measurement."}, "notes": ["The indices and the reflectance, at normal incidence, hold well below the gap and above the vibrations, and the polarisability is by Clausius and Mossotti's relation. A single permittivity is a mean over directions, and the single index and the reflectance follow from the mean electronic permittivity. The principal indices are listed lowest first, and the birefringence is their spread.", "Tensors have x along a and y in the plane of a and b, and a Born tensor is that of the atom at its site's listed position, with a row for each direction of the field.", "The listed frequencies are harmonic, at Γ and transverse, with each degenerate set given once. Stability away from Γ wasn't calculated.", "The remaining notes are on the crystal's structure and ground state.", "The gap in r²SCAN is typically 20 to 30% too narrow, by our tests.", "With spin–orbit coupling a gap in r²SCAN is usually too narrow, so it needn't be nearer the real one than the gap without."], "caution": "Some of these results are doubtful; see the notes after them.", "values": {"static_permittivity": 23.0, "electronic_permittivity": 5.38, "ionic_permittivity": 17.6, "refractive_index": 2.32, "principal_refractive_indices": [2.224, 2.365, 2.365], "birefringence": 0.14, "reflectance_below_the_gap": 0.158, "electronic_polarisability_Å3_per_formula_unit": 19.4, "static_permittivity_tensor": [[25.9, 0, 0], [0, 25.9, 0], [0, 0, 17.0]], "electronic_permittivity_tensor": [[5.59, 0, 0], [0, 5.59, 0], [0, 0, 4.95]], "born_charges_e": [{"site": "Lu", "mean": 4.14, "tensor": [[3.68, 0, 0], [0, 3.68, 0], [0, 0, 5.08]]}, {"site": "Bi", "mean": 4.29, "tensor": [[5.01, 0, 0], [0, 5.01, 0], [0, 0, 2.85]]}, {"site": "O", "mean": -2.72, "tensor": [[-3.8, 0, 0], [0, -2.14, 0], [0, 0, -2.21]]}, {"site": "Br", "mean": -1.86, "tensor": [[-1.83, 0, 0], [0, -1.83, 0], [0, 0, -1.93]]}], "infrared_active_frequencies_cm-1": [72, 78, 102, 189, 264, 417, 473], "permittivity_that_each_adds": [5.42, 3.08, 0.25, 0.03, 7.44, 0.92, 0.47], "other_optical_frequencies_cm-1": [58, 127, 273, 306, 446, 470, 554], "highest_polar_longitudinal_frequency_cm-1": 548}, "structure": {"cell": {"a": 3.848, "c": 9.24}, "sites": [["Lu", "1a", 0, 0, 0], ["Bi", "2h", 0.5, 0.5, 0.2662], ["O", "4i", 0, 0.5, 0.1453], ["Br", "1b", 0, 0, 0.5]], "relaxed_in": "r²SCAN", "starting_structure": "a measured one from the Crystallography Open Database"}, "ground_state": {"method": "r²SCAN", "program": "dft", "energy_above_hull_meV_per_atom": 0, "magnetic_order": "none"}, "notes_on_the_results": {"notes": ["The k-mesh may be coarse for the vibrations. It wasn't refined further, since a small error in their forces would change the static permittivity by under 4%.", "Of the 17.6 that the ions add to the mean permittivity, 7.44 comes from the vibration at 264 cm⁻¹ (kinetic energy 91% O), 5.42 from that at 72 cm⁻¹ (89% Br) and 3.08 from that at 78 cm⁻¹ (85% Br and 11% Lu). The polar vibrations' mean frequency, weighted by what each adds and taken over inverse squares, is 102 cm⁻¹.", "The lowest optical vibration's kinetic energy is 95% Bi, and the highest one's 96% O.", "The structure's symmetry forbids piezoelectricity."]}, "run_times": {"this_property": ["r²SCAN DFPT Γ-point phonons, permittivity and Born charges with their ground state (8 atoms, 100 k-points, further k-points of its own for the field's response): 22 s on 16 vCPUs (AMD EPYC)."]}}